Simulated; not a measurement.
{"formula": "Sc3RhC4", "space_group": "C2/m", "property": "Seebeck coefficient against doping and temperature", "of": {"carriers": "holes"}, "method": {"name": "Boltzmann equation at a constant relaxation time, on HSE06's bands with spin–orbit coupling, as our own script fitted them to its levels and r²SCAN's", "program": "The DFT code and BoltzTraP2 26.3.1", "known_error": "In our tests on five undoped semimetals at 300 K, it had the wrong sign in two, and missed the measured coefficients by 8 to 79 μV/K, while it gave another, Fe₂VAl, a false gap of about 1 eV. In later tests with the DFT code on ScAs and WSi₂, whose bands overlap by over 1 eV, it had the right signs, and missed their small coefficients by up to 7 μV/K. Our only test on a doped crystal whose bands overlap by over 0.1 eV in r²SCAN was Cu₃SbSe₄, which is really a semiconductor, and there it missed measured coefficients by up to 370 μV/K."}, "notes": ["BoltzTraP2 interpolated the bands from 599 k-points that symmetry leaves distinct, and misses further points near the edges by about 22 meV.", "Each mass is that of one parabolic band with as many holes and the same conductivity or Seebeck coefficient. Those are of the holes alone, and count the undoped crystal's own among them.", "The values without an axis are for grains of all orientations side by side. In so low a symmetry the axes are the conductivity's principal ones, which are found anew at each doping and temperature.", "While one sign of carrier conducts, the coefficient depends on how the relaxation time changes with energy, and not on its length. The second set of values has scattering in proportion to the density of states, which in doped crystals missed measurements by more, nearly always falling short, and sometimes had the wrong sign. Among undoped semimetals it had the measured sign in CoSi, NbP, NbAs, TaAs and ScAs, but on r²SCAN's bands not in Fe₂VAl.", "Doping only moves the Fermi level in the static crystal's bands, which is crude at 10²¹ per cm³. Phonon drag and polarons are left out, and whether the crystal can be so doped or so heated isn't calculated."], "caution": "Some of these results are doubtful; see the notes after them.", "values": {"seebeck_coefficient_microvolt_per_K": null}, "structure": {"cell": {"a": 5.606, "b": 12.25, "c": 5.605, "beta": 105.58}, "sites": [["Sc", "4g", 0, 0.1886, 0], ["Sc", "4h", 0, 0.3103, 0.5], ["Sc", "4i", 0.2399, 0, 0.7605], ["Rh", "4i", 0.2705, 0, 0.2708], ["C", "8j", 0.0785, 0.1286, 0.418], ["C", "8j", 0.0817, 0.3708, 0.9216]], "relaxed_in": "r²SCAN", "starting_structure": "a measured one from the Crystallography Open Database"}, "ground_state": {"method": "r²SCAN", "program": "dft", "energy_above_hull_meV_per_atom": 0, "magnetic_order": "none"}, "notes_on_the_results": {"notes": ["The fit to HSE06's levels misses by more than our check allows. The interpolation misses further points near the edges by about 22 meV, which is more than our check allows. So the figures are only a guide, and aren't counted as this crystal's values.", "The bands are r²SCAN's, corrected by a fit to HSE06's own levels at 64 k-points. Near the edges the fit misses a point that is left out of it by about 76 meV, on average.", "The bands have an overlap of 0.61 eV, against an overlap of 0.40 eV in r²SCAN with spin–orbit coupling. A narrow gap or an overlap can change much with the method, and these results with it. HSE06 was made self-consistent on a thin k-mesh, which can widen a narrow gap by about 0.05 eV.", "Within 0.3 eV of their top, the valence bands have maxima at Γ (one valley). Near the valence band's top the fit misses one of HSE06's own levels by 30 meV, so a valley there may be only the fit's, and the holes' masses and coefficients may be well off. Near the conduction band's bottom the fit misses one of HSE06's own levels by 36 meV.", "If the real crystal has a gap, even HSE06 may leave it too narrow or closed, since the structure was relaxed without one, which can move the bonds that set it.", "The undoped crystal's own electrons and holes change the coefficient by 10 μV/K or more up to 10²¹ per cm³ at 300 K, up to 10²¹ at 600 K and up to 10²¹ at 900 K, and the second set's often at heavier doping and lower temperature too. Those values hang on the overlap, and on giving electrons and holes the same relaxation time.", "The undoped values hang on the overlap, and the coefficient above all on the assumption that electrons and holes have the same relaxation time. At 300, 600 and 900 K the two sets disagree even in its sign, so the bands alone don't settle it.", "The highest power factor is sought among the dopings of 10¹⁷ to 10²¹ per cm³ that give the coefficient the carriers' own sign, and leave the Fermi level within 0.5 eV of the overlap. At 300, 600 and 900 K it is still rising at one of those limits. At 300, 600 and 900 K its coefficient is under 100 μV/K in size, so the carriers' own conduction of heat would leave a poor thermoelectric."]}, "run_times": {"this_property": ["r²SCAN+SOC single point with band energies, 10 runs (16 atoms, 288 k-points): from 29 s (bands at 10 k-points) to 57 s (bands at 77 k-points) on 16 vCPUs (AMD EPYC), summing to 7.6 min.", "Gaussian-process model of a hybrid's correction to the bands, 5 runs: 2 s each on 4 vCPUs (AMD EPYC), summing to 10 s.", "HSE06+SOC single point with band energies, 4 runs (16 atoms, 3×3×3 k-mesh, light settings): from 94 s (bands at 12 k-points) to 1.9 min (bands at 18 k-points) on 16 vCPUs (AMD EPYC), summing to 6.8 min.", "BoltzTraP2, band interpolation and Boltzmann transport (16 atoms, 10 bands, 599 irreducible k-points): 8 s on 4 vCPUs (AMD EPYC).", "BoltzTraP2, band interpolation and search for valleys (16 atoms, 10 bands, 599 irreducible k-points): 5 s on 4 vCPUs (AMD EPYC).", "Together these used 3.9 vCPU-hours."]}}